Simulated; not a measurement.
{"formula": "BaLuCo4O7", "space_group": "Cc", "property": "electric field gradients and quadrupole couplings", "method": {"name": "r²SCAN+U (U = 2.3 eV on Co)", "program": "dft", "known_error": "In our tests on 74 crystals, none a known magnet or with a U, 83 quadrupole couplings lay typically 10% from the measured ones, but small ones can be far off, and in four salts with nearly degenerate d orbitals Fe's Mössbauer splittings were mostly 1.6 to 3 times too large."}, "notes": ["The gradients are for atoms at rest. Vzz is the tensor's principal value of largest size. A coupling is the size of eQVzz/h, for the isotope's tabulated quadrupole moment Q (Stone, IAEA, INDC(NDS)-0833, 2021). A site's number counts its element's sites in the structure's order.", "Spin–orbit coupling is left out, which can move the gradients at and beside Lu. In our tests it moved some heavy elements' by next to nothing, and Bi's in Bi₂Se₃ by over half.", "The gradients are those of the magnetic state, whose order, uneven filling of the orbitals or slight distortion can give a site a gradient or an asymmetry that the structure's symmetry forbids. Where it makes a site's atoms differ, the largest is given. An NQR line leaves out the hyperfine field of that order, which would split it.", "The remaining notes are on the crystal's structure and ground state.", "In our tests on oxides, the gap in r²SCAN with a U missed measured ones by 0.5 eV on average, and was about as often too wide as too narrow.", "r²SCAN+U can choose the wrong magnetic order, or give one to a crystal that really has none.", "With a U, an order of the d orbitals can distort a crystal far more than it really does."], "caution": "Some of these results are doubtful; see the notes after them.", "structure": {"cell": {"a": 6.271, "b": 10.834, "c": 10.236, "beta": 90.03}, "sites": [["Ba", "4a", 0, 0.1665, 0], ["Lu", "4a", 0.0094, 0.1685, 0.3771], ["Co", "4a", 0.0069, 0.4961, 0.4386], ["Co", "4a", 0.2592, 0.0925, 0.6861], ["Co", "4a", 0.2742, 0.4218, 0.1847], ["Co", "4a", 0.4911, 0.172, 0.1853], ["O", "4a", 0.0036, 0.4975, 0.2441], ["O", "4a", 0.0386, 0.0037, 0.2446], ["O", "4a", 0.2693, 0.2639, 0.2728], ["O", "4a", 0.2758, 0.1037, 0.5032], ["O", "4a", 0.276, 0.259, 0.7315], ["O", "4a", 0.2849, 0.4435, 0.9954], ["O", "4a", 0.4365, 0.1701, 0.998]], "relaxed_in": "r²SCAN+U (U = 2.3 eV on Co)", "starting_structure": "a calculated one from the Materials Project"}, "values": {"sites": {"Ba": {"Vzz_1e21_V_per_m2": -4.5, "asymmetry": 0.58, "isotope": "137Ba", "quadrupole_coupling_size_MHz": 25.7, "highest_NQR_line_MHz": 13.5}, "Lu": {"Vzz_1e21_V_per_m2": -5.15, "asymmetry": 0.68, "isotope": "175Lu", "quadrupole_coupling_size_MHz": 435, "highest_NQR_line_MHz": 88.6}, "Co1": {"Vzz_1e21_V_per_m2": -1.51, "asymmetry": 0.92, "Vzz_axis": "at 75° to its shortest bond (to O)", "isotope": "59Co", "quadrupole_coupling_size_MHz": 15.3, "highest_NQR_line_MHz": 2.99}, "Co2": {"Vzz_1e21_V_per_m2": 13.8, "asymmetry": 0.65, "Vzz_axis": "at 43° to its shortest bond (to O)", "isotope": "59Co", "quadrupole_coupling_size_MHz": 140, "highest_NQR_line_MHz": 28.6}, "Co3": {"Vzz_1e21_V_per_m2": 5.51, "asymmetry": 0.23, "Vzz_axis": "at 65° to its shortest bond (to O)", "isotope": "59Co", "quadrupole_coupling_size_MHz": 55.9, "highest_NQR_line_MHz": 11.9}, "Co4": {"Vzz_1e21_V_per_m2": -1.78, "asymmetry": 0.85, "Vzz_axis": "at 81° to its shortest bond (to O)", "isotope": "59Co", "quadrupole_coupling_size_MHz": 18.0, "highest_NQR_line_MHz": 3.57}, "O1": {"Vzz_1e21_V_per_m2": -1.88, "asymmetry": 0.78, "isotope": "17O", "quadrupole_coupling_size_MHz": 1.16, "highest_NQR_line_MHz": 0.319}, "O2": {"Vzz_1e21_V_per_m2": -3.3, "asymmetry": 0.96, "isotope": "17O", "quadrupole_coupling_size_MHz": 2.04, "highest_NQR_line_MHz": 0.544}, "O3": {"Vzz_1e21_V_per_m2": -2.9, "asymmetry": 0.59, "isotope": "17O", "quadrupole_coupling_size_MHz": 1.79, "highest_NQR_line_MHz": 0.507}, "O4": {"Vzz_1e21_V_per_m2": 2.97, "asymmetry": 0.49, "isotope": "17O", "quadrupole_coupling_size_MHz": 1.84, "highest_NQR_line_MHz": 0.529}, "O5": {"Vzz_1e21_V_per_m2": 2.81, "asymmetry": 0.62, "isotope": "17O", "quadrupole_coupling_size_MHz": 1.74, "highest_NQR_line_MHz": 0.49}, "O6": {"Vzz_1e21_V_per_m2": 2.74, "asymmetry": 0.71, "isotope": "17O", "quadrupole_coupling_size_MHz": 1.7, "highest_NQR_line_MHz": 0.472}, "O7": {"Vzz_1e21_V_per_m2": -3.06, "asymmetry": 0.8, "isotope": "17O", "quadrupole_coupling_size_MHz": 1.9, "highest_NQR_line_MHz": 0.519}}}, "ground_state": {"method": "r²SCAN+U", "program": "dft", "energy_above_hull_meV_per_atom": 0, "magnetic_order": "antiferromagnetic"}, "notes_on_the_results": {"notes": ["By Löwdin's projections, Co2's d orbitals hold 7.00 electrons, and dxy + dx²−y² − (dxz + dyz)/2 − dz² is +0.59, with z along the axis of Vzz; Co3's d orbitals hold 7.27 electrons, and dxy + dx²−y² − (dxz + dyz)/2 − dz² is +0.05, with z along the axis of Vzz; Co4's d orbitals hold 7.27 electrons, and dxy + dx²−y² − (dxz + dyz)/2 − dz² is −0.10, with z along the axis of Vzz. These counts move charge from anions to cations, so they compare only between sites with like neighbours, and to about 0.03 electron. A positive imbalance makes Vzz more positive, but uneven p orbitals, which aren't counted, often outweigh it.", "Where the asymmetry is near 1, Vzz's sign and axis say little.", "The remaining notes are on the crystal's structure and ground state.", "The crystal's relaxation began in space group P6_3mc with 26 atoms in the primitive cell, and didn't keep that symmetry.", "The electrons with a U may settle in several states, and this is the lowest that a search found in this cell."]}, "run_times": {"this_property": ["r²SCAN+U single point with electric field gradients (52 atoms, 54 k-points, spin-polarised): 7.4 min on 16 vCPUs (Intel Xeon).", "r²SCAN+U single point (52 atoms, 54 k-points, spin-polarised): 7.4 min on 16 vCPUs (Intel Xeon).", "Together these used 3.9 vCPU-hours."]}}